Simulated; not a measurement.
{"formula": "Zr2SnC", "space_group": "P6_3/mmc", "property": "surface energy and work function", "of": {"face": "(0 0 0 1)", "terminations": ["Zr, with C at 1.25 Å beneath it as cut", "Sn, with Zr at 2.42 Å beneath it as cut"]}, "method": {"name": "r²SCAN on a slab", "program": "dft", "known_error": "In our r²SCAN tests, work functions were 0.2 eV too low on average and up to 0.7 (37 faces of 16 crystals), and five elements' mean surface energies within 21% of measurement; compounds' are untested."}, "notes": ["The surface stress is rough: in our test on one face of a metal, it went from 0.8 to 1.9 N/m with the mesh and the thickness.", "The cut breaks 30.4 Zr–Sn (3.10 Å) bonds per nm², for the two new faces together.", "The slab's two sides differ, so its energy and stress are their means, and any pair of numbers is in the order of the terminations.", "The slab is bare and stoichiometric. A learned potential (PET-OMat) chose its cut and starting positions, from which r²SCAN relaxed it, with its middle held. A reconstruction may have been missed, and no other thickness was tried.", "The values leave out spin–orbit coupling."], "structure": {"cell": {"a": 3.375, "c": 14.659}, "sites": [["Zr", "4f", "1/3", "2/3", 0.5851], ["Sn", "2c", "1/3", "2/3", 0.25], ["C", "2a", 0, 0, 0]], "relaxed_in": "r²SCAN", "starting_structure": "a calculated one from the Materials Project", "slab": {"atoms": 8, "thickness_A": 14.7, "surface_cell": {"a": 3.38, "b": 3.38, "gamma": 120.0}}}, "values": {"mean_surface_energy_J_per_m2": 1.94, "work_function_eV": [4.48, 5.15], "mean_tensile_surface_stress_averaged_over_directions_N_per_m": 2.0, "outer_atoms_move_out_from_slab_middle_A": [{"Zr": -0.01}, {"Sn": 0.17}]}, "ground_state": {"method": "r²SCAN", "program": "dft", "energy_above_hull_meV_per_atom": 0, "magnetic_order": "none"}, "run_times": {"this_property": ["The learned potential PET-OMat, first guess at the structure, which DFT may not use (8 atoms): 7 s on 4 vCPUs (Intel Xeon).", "The learned potential PET-OMat, screening and relaxations of candidate slabs, 3 runs (at most 112 atoms): from 54 s (1 face) to 4.3 min (13 faces) on 16 vCPUs, summing to 6.2 min.", "r²SCAN relaxation in a fixed cell (8 atoms, 121 k-points, cell with vacuum, 4 steps): 10 s on 4 vCPUs (AMD EPYC 9R45).", "r²SCAN relaxation in a fixed cell, 2 runs (32 atoms, 33 k-points, cell with vacuum, 6 steps): 34 to 81 s each on 16 vCPUs (AMD EPYC).", "r²SCAN single point, 4 runs (8 atoms): from 15 s (1,280 k-points) to 77 s (1,472 k-points) on 4 vCPUs (Intel Xeon), summing to 3.1 min.", "r²SCAN single point, 2 runs (32 atoms, 64 k-points, cell with vacuum): 41 to 78 s each on 16 vCPUs (AMD EPYC).", "Together these used 2.9 vCPU-hours.", "These runs were for 3 cuts of its faces together."]}}